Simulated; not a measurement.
{"step": "C2H2* → 2 CH*", "face": "TaSi₂(10-12)", "about": "Part of a network of reactions for the thermal atomic layer deposition of TaSi2 on itself. The slab was cut from the crystal at rev-vdW-DF2's lattice (a = 4.800, c = 6.586 Å), and is 7.6 Å thick, with its lowest 52% of atoms held and Si outermost. In rev-vdW-DF2 it had the lowest surface energy of 24 endings of 6 low-index faces that aren't polar, each in its smallest cell, at chemical potentials midway between those of the film's equilibria with its two neighbouring solids. In rev-vdW-DF2's tests of this slab with Cl, CO and an adatom, a finer k-mesh than the energies' moved an energy of adsorption by up to 0.009 eV (0.6%), a wider cell (where the site was the same) by 0.01 eV (0.7%), and more held layers by 0.06 eV (3.8%), where the percentages are of those energies' mean size.", "method": "Plane-wave PAW DFT in our DFT code. rev-vdW-DF2 made the structures and vibrations, from starts that learned potentials proposed, and r²SCAN+rVV10, optB88-vdW and RPBE are single points on those structures. optB88-vdW is close kin to rev-vdW-DF2, so their agreement shows little, and RPBE has no dispersion, so it binds large fragments too weakly. A star marks what is adsorbed. Each fragment is alone in its cell on a clean face, where a film that grows is crowded and rough. Energies are electronic, with no zero-point energy unless they say so. The slab is Ta27Si60, with its lowest 45 atoms held, in a cell of 1.53 nm² by 22.5 Å, with a dipole correction. Its k-mesh is 2×2 shifted for structures and 3×3 shifted for energies, which are extrapolated from a Gaussian smearing of 0.2 eV. Each energy had a search for lower electronic states. rev-vdW-DF2's also tested for a magnet, and the other methods have spin only where it found one. Wavenumbers are with the slab held still, so by the reduced mass the stretch of a bond to one of its atoms is too low, by up to about half where that atom is much the lighter. Reactants and products are each at their lowest found, and apart, from runs that aren't among those timed here. Free molecules and solids were relaxed in rev-vdW-DF2 too, in cells and meshes of their own, and each method has one cutoff for them and the slab. Atoms count as bonded within 1.22 times the sum of their covalent radii plus 0.1 Å, and hollows of different stacking aren't told apart.", "search": "The learned potential PET-MAD began 18 scans and 40 guesses with the bonds half made, and refined the lowest, which it also tried at 24 other places. Another learned potential climbed from 32 copies of the lowest tops. DFT tried 3 of the lowest paths, and a lower one may exist. Moves between sites and conformers are taken to be faster than the step. One calculator jumped between all these structures, which is the likely cause of any warning on its trajectory's energy.", "known_errors": ["Against 15 barriers of small molecules on Ru, Rh, Ir and NiAl, derived from measurements (three are those of functionals that match molecular beams, one of them RPBE), the mean absolute error was 0.41 eV (46% of the mean size) in rev-vdW-DF2, 0.50 (55%) in r²SCAN+rVV10, 0.35 (39%) in optB88-vdW and 0.16 (18%) in RPBE. On average rev-vdW-DF2 put the 7 from the gas 0.56 eV (77%) too low, the 5 splittings on the surface 0.29 eV (31%) too low and the 3 recombinations 0.28 eV (22%) too high. In rev-vdW-DF2, 29 differences between them of over 0.2 eV (0.87 on average) were 58% off, and 86% had the right sign. So rev-vdW-DF2 missed our pass mark (0.2 eV and 25%, with differences under 50% off and 85% right in sign). RPBE met it. Trends between faces are barely tested. No measured case had a halogen, a precursor or a large ligand, or was on Mo or a silicide.", "A random 162 steps were searched again on PET-MAD alone, about three times as hard and from another seed. In rev-vdW-DF2 its top was over 0.1 eV lower (about 14% of a typical barrier) in 24, and that much higher in 11. Only 10 of the lower ones were converged saddles that lead to the products, and those were at most 0.5 eV lower.", "As a test of the program alone, VASP made r²SCAN+rVV10 single points on the same structures for 1099 steps of smaller fragments without spin. Its barriers differed from our DFT code's by a mean 0.004 eV (0.6% of their mean size), and by at most 0.03."], "outcome": "The top is a saddle that was converged on DFT's forces, with a negative curvature along its mode. DFT relaxations from its two sides gave the structures before and after it. Those could stop at 0.05 eV/Å, so either may be a shelf and no true minimum.", "top_above_the_reactants_eV": {"rev-vdW-DF2": 0.76, "r²SCAN+rVV10": 0.84, "optB88-vdW": 0.83, "RPBE": 0.89, "range": "0.13 eV, 16% of their mean size (0.08 eV without RPBE)"}, "top_above_the_free_molecule_eV": {"rev-vdW-DF2": -1.87, "r²SCAN+rVV10": -2.01, "optB88-vdW": -1.74, "RPBE": -1.09, "range": "0.92 eV, 55% of their mean size (0.27 eV without RPBE)", "signs": "agree"}, "reaction_energy_eV": {"rev-vdW-DF2": -0.44, "r²SCAN+rVV10": -0.52, "optB88-vdW": -0.48, "RPBE": -0.33, "range": "0.19 eV, 43% of their mean size (0.08 eV without RPBE)", "signs": "agree"}, "rates": {"about": "By transition-state theory, at kT/h over the highest in free energy of the top and the two sides, with no tunnelling, diffusion or count of equivalent paths. Where two fragments meet, a constant is per site, and is to be multiplied by both coverages. The adsorbate's atoms vibrate harmonically on a rigid slab, with imaginary modes and those under 50 cm⁻¹ raised to that, which understates the entropy of what is loosely bound.", "°C": [200, 300, 400], "forward": {"rev-vdW-DF2_zero_point_change_to_the_top_eV": -0.1, "rev-vdW-DF2_prefactor_over_the_top_at_300_°C_per_s": "9.7e+12", "log10_rate_constant_per_s": {"rev-vdW-DF2": [5.8, 7.1, 8.1], "r²SCAN+rVV10": [5.1, 6.5, 7.5], "optB88-vdW": [5.1, 6.6, 7.6], "RPBE": [4.5, 6.0, 7.1], "range": [1.3, 1.1, 1.0], "range_without_RPBE": [0.7, 0.6, 0.6]}}, "backward": {"rev-vdW-DF2_zero_point_change_to_the_top_eV": -0.04, "rev-vdW-DF2_prefactor_over_the_top_at_300_°C_per_s": "1.2e+13", "log10_rate_constant_per_s": {"rev-vdW-DF2": [0.6, 2.9, 4.4], "r²SCAN+rVV10": [-1.1, 1.5, 3.2], "optB88-vdW": [-0.5, 1.9, 3.6], "RPBE": [0.4, 2.7, 4.3], "range": [1.7, 1.4, 1.2], "range_without_RPBE": [1.7, 1.4, 1.2]}}, "from_the_gas": {"about": "Of an ideal gas that is trapped at every collision, and then either leaves or takes this step, on 15 sites a nm².", "collisions_per_site_and_s_at_10_Pa": [16000.0, 14000.0, 13000.0], "log10_chance_per_collision": {"rev-vdW-DF2": [0.0, 0.0, 0.0], "r²SCAN+rVV10": [0.0, 0.0, 0.0], "optB88-vdW": [0.0, 0.0, 0.0], "RPBE": [0.0, 0.0, 0.0], "range": [0.0, 0.0, 0.0], "range_without_RPBE": [0.0, 0.0, 0.0]}}}, "in_rev-vdW-DF2": {"apart": {"C2H2*": "C to 1 Si and 1 Ta (×2)", "CH*": "C to 2 Si and 1 Ta"}, "along_the_path": {"before": {"eV_against_the_top_on_the_structures_mesh": -0.66, "parting_C1–C3_Å": 1.43, "bonded": "C to 1 Si and 1 Ta; C to 2 Ta"}, "top": {"eV_against_the_top_on_the_structures_mesh": 0.0, "parting_C1–C3_Å": 1.79, "bonded": "C to 2 Si and 1 Ta; C to 1 Si and 2 Ta"}, "after": {"eV_against_the_top_on_the_structures_mesh": -1.04, "parting_C1–C3_Å": 2.74, "bonded": "C to 2 Si and 1 Ta; C to 1 Si and 2 Ta"}}, "at_the_top": {"bonds_to_the_slab_Å": {"C1–Si(s)": [1.92, 2.13], "C1–Ta(s)": [2.23], "C3–Si(s)": [2.01], "C3–Ta(s)": [2.25, 2.29]}, "own_bonds_Å": {"C1–H2": 1.09, "C1–C3": 1.79, "C3–H4": 1.1}, "bader_charge_e": -2.14, "bader_charges_e": {"C1": -1.26, "H2": 0.09, "C3": -1.07, "H4": 0.09}, "work_function_eV": {"clean": 4.94, "with_it": 4.66}, "d_band_centre_of_the_bonded_atoms_when_clean_eV": 0.59, "largest_move_of_a_slab_atom_Å": 0.33, "wavenumbers_cm-1": "404i 297 356 457 513 532 612 732 982 1004 3024 3045", "structure_Å": "C1 0.00 0.00 0.29; H2 -0.04 0.14 1.38; C3 0.87 -1.57 0.19; H4 1.03 -1.71 1.26; Ta(s) -0.38 -1.09 -1.62; Si(s) 0.62 1.55 -0.65; Si(s) -2.12 0.12 0.03; Ta(s) 2.62 -2.17 -1.16; Si(s) 0.22 -3.40 -0.31"}}, "notes": ["No barrier was sought between the gas and its adsorbed state."], "run_times": ["a search for a fragment's poses with the learned potential PET-MAD (91 atoms): 197 s on 16 vCPUs (AMD EPYC).", "a search for a step's saddles with the learned potential PET-MAD (91 atoms): 670 s on 16 vCPUs (AMD EPYC).", "rev-vdW-DF2 search for a saddle and its ends in our DFT code, with the learned potential PET-MAD choosing the steps, 2 runs (91 atoms): 609 to 706 s each on 16 vCPUs (AMD EPYC).", "rev-vdW-DF2 relaxation of a slab in our DFT code (87 atoms): 36 s on 16 vCPUs (AMD EPYC).", "rev-vdW-DF2 single point on a slab in our DFT code, with a search for lower electronic states, 3 runs (87 to 91 atoms): 24 to 306 s each on 16 vCPUs (AMD EPYC).", "r²SCAN+rVV10 single point on a slab in our DFT code, with a search for lower electronic states, 2 runs (87 to 91 atoms): 109 to 170 s each on 16 vCPUs (AMD EPYC).", "optB88-vdW single point on a slab in our DFT code, with a search for lower electronic states, 2 runs (87 to 91 atoms): 45 to 68 s each on 16 vCPUs (AMD EPYC).", "RPBE single point on a slab in our DFT code, with a search for lower electronic states, 2 runs (87 to 91 atoms): 39 to 199 s each on 16 vCPUs (AMD EPYC, Intel Xeon).", "searches for saddles and their ends with a learned potential, and not DFT (91 atoms): 21 s on one shared H100.", "rev-vdW-DF2 force constants of an adsorbate by finite differences in our DFT code (91 atoms): 463 s on 16 vCPUs (AMD EPYC)."]}